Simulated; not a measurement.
{"formula": "BaReCl6", "space_group": "R-3", "property": "refractive index and optical absorption", "method": {"name": "r²SCAN+rVV10 by independent particles, moved to HSE06's gap, without excitons, local fields, phonons or spin–orbit coupling", "program": "dft", "known_error": "We have no test on magnets, and in our tests on 54 other crystals with direct gaps over 1.2 eV, it missed the refractive index measured below the gap by 3% on average."}, "notes": ["In a magnet one shift for all transitions is crude, and those within an ion's own shell, which colour many such crystals, are missing. If p, d or f levels of Re form a band edge, spin–orbit coupling mixes them, which can brighten a weak or forbidden transition, though not one that parity forbids, and can shrink the spread between polarisations.", "Spin–orbit coupling, which is left out, may change the gap and this spectrum.", "The onsets share the error of HSE06's gap. In our one test on a magnet of a 4d or 5d metal HSE06's gap was about 2 eV wider than the measured one, and in 44 magnetic insulators of 3d metals it missed by 0.7 eV on average.", "The remaining notes are on the crystal's structure and ground state.", "Without a U, the gap in r²SCAN+rVV10 of a compound with moments on an open d shell can be several times too narrow.", "With spin–orbit coupling a gap in r²SCAN+rVV10 is usually too narrow, so it needn't be nearer the real one than the gap without.", "The magnetic orders were compared without spin–orbit coupling, which is strong on Re, and can change which is lowest.", "r²SCAN+rVV10 can choose the wrong magnetic order, or give one to a crystal that really has none."], "caution": "Some of these results are doubtful; see the notes after them.", "structure": {"cell": {"a": 6.508, "c": 18.135}, "sites": [["Ba", "3a", 0, 0, 0], ["Re", "3b", 0, 0, 0.5], ["Cl", "18f", 0.0086, 0.4085, 0.0921]], "relaxed_in": "r²SCAN+rVV10", "starting_structure": "a calculated one from the Alexandria database"}, "values": {"refractive_index_at_long_wavelengths": 1.91, "electronic_permittivity": 3.65, "refractive_index_at_589_nm": 1.97, "birefringence_at_long_wavelengths": 0.009, "birefringence_at_589_nm": 0.013, "abbe_number": 18, "onset_of_direct_absorption_at_1_per_μm_eV": 3.06, "onset_above_band_gap_eV": 0.16, "onset_of_direct_absorption_at_10_per_μm_eV": 3.25, "direct_absorption_at_589_nm_per_μm": 0, "efficiency_of_an_ideal_solar_cell_0.5_μm_thick_by_direct_absorption_percent": 2.7}, "ground_state": {"method": "r²SCAN+rVV10", "program": "dft", "energy_above_hull_meV_per_atom": 23, "magnetic_order": "antiferromagnetic"}, "notes_on_the_results": {"notes": ["Every transition is moved up by 1.08 eV, which makes the least direct gap 2.99 eV, as in HSE06. The band gap in HSE06 is 2.90 eV, and without phonons nothing is absorbed between the two.", "The transition across r²SCAN+rVV10's least direct gap is forbidden or nearly so: its Kane energy 2|p|²/m is under 0.01 eV. The first transition at that point whose mean Kane energy is 1 eV or more lies 1.83 eV higher.", "Some polarisation reaches 1 per μm at 3.04 eV, and at 3.16 eV all of them do, a spread of 0.12 eV. By axis, it is first reached at 3.08 eV across c and 3.05 eV along c.", "Up to 10 eV, the mean ε₂, smoothed by 0.1 eV, has 5 peaks, of which the lowest in energy and the most prominent are 0.92 at 3.3 eV, 3.2 at 4.7 eV, 3.2 at 6.7 eV and 5.1 at 8.5 eV.", "Sunlight (AM1.5G) offers 2.5 mA/cm² above the band gap of 2.90 eV, of which a film 500 nm thick on a mirror, with no reflection at its front, absorbs 1.1 by direct transitions. With only the radiative loss of a perfect absorber with that gap, a film's efficiency would be 2.7%.", "The order of its spins splits polarisations that the given structure makes alike, so the spread of the onsets is unsure, and the birefringence may owe something to that order."]}, "run_times": {"this_property": ["HSE06 single point with band energies (16 atoms, 18 k-points, bands at 8 k-points, spin-polarised): 57 s on 16 vCPUs (Intel Xeon).", "r²SCAN+rVV10 single point with independent-particle optics (16 atoms, 100 k-points, 166 bands, k·p interpolation between the k-points, spin-polarised): 91 s on 16 vCPUs (Intel Xeon).", "r²SCAN+rVV10 single point with independent-particle optics (16 atoms, 100 k-points, 1 k-point for the optics, 50 empty bands, spin-polarised): 70 s on 16 vCPUs (Intel Xeon).", "Together these used 58 vCPU-minutes."]}}